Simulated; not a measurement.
{"formula": "MgRh4Zn3", "space_group": "R-3m", "property": "Bader charges", "method": {"name": "r²SCAN, with Bader's analysis of the density", "program": "our DFT code", "known_error": "In our tests on over 100 crystals, our DFT code's and VASP's mean charges of an element differed by 0.01 e in the median, and by about 0.3 e at most, in perchlorates, where our DFT code's match a calculation with all the electrons."}, "notes": ["Sites are numbered by element in the order of the structure's list, and are given only where an element's atoms differ by 0.05 e or more.", "A Bader charge is not an oxidation state: in a salt it's usually smaller, and in an alloy it also counts how the atoms share the space.", "Our own script averages the atoms' charges, and gives any maximum of the density on a bond between two like atoms of a non-metal or metalloid to those atoms.", "Electrons between the atoms, as in an electride, count as an atom's unless the density has a maximum there."], "values": {"mean_charges_e": {"Mg": 1.6, "Rh": -0.7, "Zn": 0.41}, "charges_of_unlike_sites_e": {"Rh1": -0.57, "Rh2": -0.84, "Zn1": 0.45, "Zn2": 0.38}, "mean_basin_volumes_Å3": {"Mg": 4.9, "Rh": 17.8, "Zn": 10.9}}, "structure": {"cell": {"a": 4.255, "c": 20.833}, "sites": [["Mg", "3a", 0, 0, 0], ["Rh", "6c", 0, 0, 0.1274], ["Rh", "6c", 0, 0, 0.3773], ["Zn", "3b", 0, 0, 0.5], ["Zn", "6c", 0, 0, 0.2512]], "relaxed_in": "r²SCAN", "starting_structure": "a calculated one from the Alexandria database"}, "ground_state": {"method": "r²SCAN", "program": "our DFT code", "energy_above_hull_meV_per_atom": 1, "magnetic_order": "none"}, "run_times": {"this_property": ["Our DFT code, r²SCAN single point with Bader charges (8 atoms, 864 k-points): 18 s on 4 vCPUs (AMD EPYC)."]}}